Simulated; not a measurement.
{"formula": "KAg5Cl8", "space_group": "P-1", "property": "effective masses", "method": {"name": "r²SCAN+rVV10 without spin–orbit coupling or phonons, as the bare bands' conductivity masses, averaged over each edge's carriers at 300 K", "program": "The DFT code and BoltzTraP2 26.3.1", "known_error": "We have no test on magnets, whose masses depend strongly on the functional."}, "notes": ["A carrier's mass is the harmonic mean over directions.", "The distance to the next band is the least at one k-point, among the states within 0.1 eV of the edge.", "The moments are held in their order, which a real crystal may have lost at 300 K. Another order, even of nearly the same energy, can halve or double a heavy mass.", "Coordinates of k are in the reciprocal axes of the conventional cell.", "The remaining notes are on the crystal's structure and ground state.", "r²SCAN+rVV10 can choose the wrong magnetic order, or give one to a crystal that really has none."], "caution": "Some of these results are doubtful; see the notes after them.", "values": {"electron_mass_mₑ": 2.5, "electron_masses_by_direction_mₑ": {"at 14° from [1−10]": 1.4, "at 16° from the normal to the ab plane": 2.1, "at 31° from [111]": 19}, "electron_density_of_states_mass_mₑ": 4.9, "effective_density_of_conduction_states_at_300_K_per_cm3": 2.7e+20, "conduction_bottom_at": "near k = (0.29, −0.2, 0.05)", "distance_to_the_next_conduction_band_of_its_spin_eV": 3.08, "hole_mass_mₑ": 2.4, "hole_masses_by_direction_mₑ": {"at 14° from [1−1−1]": 1.1, "at 9° from [01−1]": 4.3, "at 23° from a": 8.8}, "hole_density_of_states_mass_mₑ": 7.0, "effective_density_of_valence_states_at_300_K_per_cm3": 4.7e+20, "valence_top_at": "near k = (0.31, 0, 0.56)", "distance_to_the_next_valence_band_of_its_spin_eV": 0.1}, "structure": {"cell": {"a": 4.023, "b": 8.788, "c": 9.761, "alpha": 74.48, "beta": 79.47, "gamma": 86.78}, "sites": [["K", "1a", 0, 0, 0], ["Ag", "1e", 0.5, 0.5, 0], ["Ag", "2i", 0.0841, 0.4401, 0.6924], ["Ag", "2i", 0.2123, 0.8344, 0.5909], ["Cl", "2i", 0.1176, 0.6716, 0.8459], ["Cl", "2i", 0.2712, -0.008, 0.33], ["Cl", "2i", 0.3015, 0.3484, 0.4625], ["Cl", "2i", 0.472, 0.7119, 0.1424]], "relaxed_in": "r²SCAN+rVV10", "starting_structure": "a calculated one from the Alexandria database"}, "ground_state": {"method": "r²SCAN+rVV10", "program": "dft", "energy_above_hull_meV_per_atom": 39, "magnetic_order": "antiferromagnetic"}, "notes_on_the_results": {"notes": ["HSE06 puts the valence top at zone-boundary point k = (0, 0.5, 0), so the holes' masses may differ from these.", "The gap of these bands, 0.11 eV, is well under HSE06's, 0.56, so their edges may be other states than the real ones, or have other shapes.", "The remaining notes are on the crystal's structure and ground state.", "In r²SCAN+rVV10, a gap as narrow as this crystal's is often half the real one, or less."]}, "run_times": {"this_property": ["r²SCAN+rVV10 single point with band energies, 6 runs (14 atoms, 144 k-points, spin-polarised): from 56 s (bands at 2 k-points) to 2.8 min (bands at 320 k-points) on 16 vCPUs (Intel Xeon), summing to 11 min.", "BoltzTraP2, band interpolation and Boltzmann transport (14 atoms, 10 bands, 610 irreducible k-points): 8 s on 4 vCPUs (AMD EPYC).", "Together these used 3.0 vCPU-hours."]}}